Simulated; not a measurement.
{"formula": "Zn3Ga7", "space_group": "C2/m", "property": "electric field gradients and quadrupole couplings", "method": {"name": "r²SCAN", "program": "dft", "known_error": "In our tests on 74 crystals, 83 quadrupole couplings of various elements lay typically 10% from the measured ones, and within 25% four times in five, though small ones can be far off."}, "notes": ["The gradients are for atoms at rest. Vzz is the tensor's principal value of largest size. A coupling is the size of eQVzz/h, for the isotope's tabulated quadrupole moment Q (Stone, IAEA, INDC(NDS)-0833, 2021). A site's number counts its element's sites in the structure's order."], "caution": "Some of these results are doubtful; see the notes after them.", "structure": {"cell": {"a": 8.087, "b": 5.09, "c": 8.608, "beta": 103.14}, "sites": [["Zn", "2a", 0, 0, 0], ["Zn", "4i", 0.1777, 0, 0.7941], ["Ga", "2c", 0, 0, 0.5], ["Ga", "4i", 0.1946, 0, 0.2946], ["Ga", "4i", 0.3877, 0, 0.6008], ["Ga", "4i", 0.3846, 0, 0.0874]], "relaxed_in": "r²SCAN", "starting_structure": "a calculated one from the Alexandria database"}, "values": {"sites": {"Zn1": {"Vzz_1e21_V_per_m2": -4.51, "asymmetry": 0.41, "isotope": "67Zn", "quadrupole_coupling_size_MHz": 13.3, "highest_NQR_line_MHz": 3.87}, "Zn2": {"Vzz_1e21_V_per_m2": -4.2, "asymmetry": 0.34, "isotope": "67Zn", "quadrupole_coupling_size_MHz": 12.4, "highest_NQR_line_MHz": 3.64}, "Ga1": {"Vzz_1e21_V_per_m2": -6.02, "asymmetry": 0.39, "Vzz_axis": "at 26° to its shortest bond (to Zn)", "isotope": "69Ga", "quadrupole_coupling_size_MHz": 24.9, "highest_NQR_line_MHz": 12.8}, "Ga2": {"Vzz_1e21_V_per_m2": -5.31, "asymmetry": 0.15, "Vzz_axis": "at 31° to its shortest bond (to Ga)", "isotope": "69Ga", "quadrupole_coupling_size_MHz": 22.0, "highest_NQR_line_MHz": 11.0}, "Ga3": {"Vzz_1e21_V_per_m2": -4.72, "asymmetry": 0.38, "Vzz_axis": "at 25° to its shortest bond (to Zn)", "isotope": "69Ga", "quadrupole_coupling_size_MHz": 19.5, "highest_NQR_line_MHz": 9.98}, "Ga4": {"Vzz_1e21_V_per_m2": -5.22, "asymmetry": 0.22, "Vzz_axis": "at 18° to its shortest bond (to Ga)", "isotope": "69Ga", "quadrupole_coupling_size_MHz": 21.6, "highest_NQR_line_MHz": 10.9}}}, "ground_state": {"method": "r²SCAN", "program": "dft", "energy_above_hull_meV_per_atom": 125, "magnetic_order": "none"}, "notes_on_the_results": {"notes": ["By Löwdin's projections, Ga1's p orbital along the axis of Vzz holds 0.85 electrons, and the two across it 0.62 each on average; Ga2's p orbital along the axis of Vzz holds 0.79 electrons, and the two across it 0.71 each on average; Ga4's p orbital along the axis of Vzz holds 0.80 electrons, and the two across it 0.79 each on average. These counts move charge from anions to cations, so they compare only between sites with like neighbours, and to about 0.03 electron. In our tests such counts followed large changes of a gradient, but not always those of about 10%.", "At Zn1 and Zn2, a coarser mesh of k-points may change the gradient by up to a quarter, or by 0.04 × 10²¹ V/m² where it is small."]}, "run_times": {"this_property": ["r²SCAN single point with electric field gradients, 2 runs (10 atoms): 25 s (1,014 k-points) and 58 s (2,312 k-points) on 16 vCPUs (Intel Xeon).", "r²SCAN single point (10 atoms, 500 k-points): 22 s on 16 vCPUs (Intel Xeon).", "Together these used 28 vCPU-minutes."]}}